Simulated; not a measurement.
{"formula": "AgScTe2", "space_group": "P2/m", "property": "band gap", "method": {"name": "HSE06, without phonons or spin–orbit coupling, but for the values that name the coupling", "program": "dft", "known_error": "In our tests on 80 compounds of Cu or Ag, HSE06 missed the measured gap by 0.35 eV on average, and was usually too narrow."}, "notes": ["The change that spin–orbit coupling makes to the gap is from HSE06 made self-consistent with it.", "Coordinates of k are in the reciprocal axes of the conventional cell."], "caution": "The crystal's structure or ground state is in some doubt; see the notes after the results.", "values": {"band_gap_eV": 1.02, "gap_type": "indirect", "valence_top_at": "Γ", "conduction_bottom_at": "zone-boundary point k = (0.5, 0.5, −0.5)", "least_direct_gap_eV": 1.4, "least_direct_gap_at": "Γ", "band_gap_with_spin_orbit_eV": 0.73, "least_direct_gap_with_spin_orbit_eV": 1.11}, "structure": {"cell": {"a": 7.315, "b": 4.242, "c": 7.366, "beta": 90.44}, "sites": [["Ag", "2m", 0.3239, 0, 0.5886], ["Sc", "1a", 0, 0, 0], ["Sc", "1e", 0.5, 0.5, 0], ["Te", "2m", 0.33, 0, 0.2175], ["Te", "2n", 0.1565, 0.5, 0.7736]], "relaxed_in": "r²SCAN+rVV10", "starting_structure": "a calculated one from the Alexandria database"}, "ground_state": {"method": "r²SCAN+rVV10", "program": "dft", "energy_above_hull_meV_per_atom": 43, "band_gap_eV": 0.55, "band_gap_with_spin_orbit_eV": 0.29, "magnetic_order": "none"}, "notes_on_the_results": {"notes": ["The remaining notes are on the crystal's structure and ground state.", "Another structure of this formula, one built by analogy with a form of AgScSe₂, in space group P-3m1, lies 39 meV per atom below the crystal."]}, "run_times": {"this_property": ["HSE06 single point with band energies, 2 runs (8 atoms): 14 s (18 k-points, bands at 1 k-point) and 19 s (72 k-points, bands at 3 k-points) on 16 vCPUs.", "HSE06 single point (8 atoms, 72 k-points): 16 s on 16 vCPUs (AMD EPYC).", "HSE06+SOC single point with band energies (8 atoms, 18 k-points, bands at 1 k-point): 47 s on 16 vCPUs (AMD EPYC).", "Together these used 26 vCPU-minutes."]}}